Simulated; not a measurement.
{"material": "amorphous B₄₄Si₃₄Na₂₂ oxide", "nominal_atomic_percent": {"B": 17.96, "Na": 8.98, "O": 59.18, "Si": 13.88}, "how_its_cells_were_made": "The learned potential PET-MAD-S 1.6 cooled 6 melts of about 100 atoms (starting temperature 3900 to 4400 K) at 110 to 120 K/ps, with its pressure corrected to DFT's, to 45% of their starting temperature, and then to 300 K in a few ps. VASP, in r²SCAN+rVV10 without spin, then relaxed each glass's atoms and volume at 0 K. Springs kept the hot anions from pairing. So fast a quench leaves more disorder than a real glass has, and the composition may really crystallise or unmix.", "cell": "Number 5 of 6. One cell's values scatter about the glass's.", "atoms_in_the_cell": {"B": 19, "Na": 9, "O": 61, "Si": 14}, "structure": {"method": "A learned potential's quench, last relaxed in r²SCAN+rVV10 by our DFT code.", "cubic_cell_side_angstrom": 11.173, "positions_angstrom": {"B": [[6.51, 9.51, 8.19], [5.63, 10.0, 4.5], [10.7, 3.35, 8.83], [5.06, 6.06, 5.49], [0.37, 2.16, 1.21], [3.9, 7.79, 0.71], [9.8, 9.67, 2.88], [2.38, 2.04, 11.08], [6.04, 6.57, 1.07], [6.27, 1.88, 2.19], [7.61, 5.57, 5.66], [4.82, 10.75, 6.87], [8.87, 9.31, 7.31], [10.66, 10.36, 8.99], [8.85, 5.0, 3.53], [10.24, 8.59, 5.0], [2.2, 2.72, 4.21], [7.91, 5.09, 1.19], [9.53, 4.8, 10.55]], "Na": [[9.08, 1.96, 3.38], [1.34, 5.18, 0.41], [10.9, 0.41, 6.2], [2.96, 6.39, 3.1], [6.06, 6.41, 8.31], [8.02, 1.12, 7.93], [5.84, 4.19, 3.36], [6.12, 3.51, 10.35], [10.52, 6.99, 1.65]], "O": [[1.34, 2.79, 0.45], [2.52, 8.96, 4.02], [9.05, 9.39, 5.71], [6.93, 10.38, 4.46], [7.61, 9.97, 7.53], [4.43, 7.06, 6.25], [0.88, 5.35, 2.59], [8.72, 0.63, 0.65], [0.1, 0.85, 0.88], [2.46, 2.38, 2.92], [4.68, 5.31, 9.75], [7.78, 5.35, 4.31], [10.46, 5.58, 11.01], [1.95, 5.44, 9.4], [4.8, 6.86, 1.47], [9.95, 8.51, 3.57], [6.84, 7.4, 0.31], [2.31, 8.62, 6.61], [0.78, 10.85, 8.83], [6.2, 0.91, 1.23], [1.06, 3.41, 4.47], [10.87, 1.98, 9.02], [8.65, 5.59, 6.57], [2.97, 6.92, 11.16], [4.65, 8.68, 11.01], [10.87, 6.36, 7.99], [4.1, 0.73, 7.07], [3.26, 11.09, 2.56], [1.62, 1.61, 7.29], [10.93, 2.82, 2.23], [6.98, 10.06, 11.04], [9.64, 3.93, 9.43], [9.98, 10.1, 7.85], [10.15, 10.26, 10.24], [4.87, 10.22, 5.62], [2.32, 1.65, 9.79], [10.16, 9.7, 1.56], [3.05, 2.32, 5.21], [8.86, 5.27, 2.17], [5.01, 2.03, 2.85], [0.44, 3.94, 7.99], [3.46, 7.38, 8.6], [4.54, 5.49, 4.45], [2.09, 11.06, 5.51], [6.34, 5.78, 6.11], [8.22, 4.69, 11.11], [7.01, 1.38, 9.88], [2.03, 5.97, 6.88], [3.15, 8.54, 1.69], [8.86, 7.95, 7.66], [7.26, 2.69, 2.51], [8.72, 0.91, 5.68], [3.48, 1.74, 0.65], [10.34, 7.31, 5.57], [5.33, 10.15, 7.97], [6.52, 8.48, 9.1], [5.06, 9.42, 3.41], [9.93, 4.35, 4.04], [9.29, 10.79, 3.5], [0.19, 9.47, 5.23], [6.58, 5.36, 1.49]], "Si": [[8.42, 10.74, 4.93], [0.19, 4.1, 3.25], [1.14, 1.25, 8.78], [3.39, 6.22, 9.76], [1.03, 5.45, 8.06], [3.63, 1.45, 2.25], [6.21, 8.7, 10.7], [3.05, 7.25, 7.05], [7.2, 0.51, 0.0], [2.77, 1.14, 6.27], [10.07, 10.97, 0.53], [9.71, 6.78, 6.95], [3.53, 9.52, 2.87], [1.78, 9.47, 5.35]]}}, "density": {"method": "The volume that VASP's r²SCAN+rVV10 gave after the learned potential's quench.", "known_error": "It was 4% from the measured density (root mean square) in 45 oxide glasses and dense films.", "g_per_cm3": 2.12}, "thermal_conductivity": {"method": "Calculated by the harmonic theory of Allen and Feldman, in r²SCAN+rVV10 without spin, by our plane-wave PAW DFT code. That relaxed the cell's atoms again at its volume, to 0.003 eV/Å, and found its force constants by perturbation theory, at 500 eV and Γ. They were interpolated to 4×4×4 wavevectors, with the long-ranged forces of the Born charges. A mode's diffusivity sums its couplings to the others by the heat flux, and we gave that sum's delta function a Gaussian's standard deviation of 1.6 meV, which is four spacings of the lower half of the modes. The modes have Bose–Einstein statistics, and the structure is frozen at every temperature. Anharmonicity, the long free paths of sound waves, any electrons' heat and a film's interfaces are left out.", "known_error": "It usually reads low, and it failed its check on films. For about 55 bulk oxide glasses at room temperature, it gave a median 0.8 of the measured value, and 0.65 to 1.1 for eight in ten. About a quarter of those were measured as diffusivities, which we multiplied by our own heat capacities. For 19 oxide and nitride films the median was 0.8 too, but that range was 0.5 to 1.6, and it predicted the changes between one laboratory's films no better than assuming none. In–Zn and In–Ga–Zn oxides read 0.45 to 0.75, and no oxide of Hf or Zr could be checked. Other temperatures are nearly unchecked, and the cold values can be much lower still, as Si₃N₄'s was at 100 K.", "cautions": ["Some of these results are doubtful; see the notes after them."], "at_300_k_w_per_m_k": 0.707, "along_x_y_and_z_at_300_k_w_per_m_k": [0.75, 0.54, 0.83], "by_temperature_w_per_m_k": {"100 K": 0.374, "150 K": 0.497, "200 K": 0.587, "250 K": 0.654, "300 K": 0.707, "400 K": 0.783, "500 K": 0.834, "600 K": 0.869}, "notes_on_the_results": {"cautions": ["In this cell, some interpolated modes away from Γ are imaginary, and are left out."]}}, "dielectric_response": {"method": "Perturbation theory in r²SCAN+rVV10 by our DFT code, on a shifted 2×2×2 mesh, with the ions' part from the harmonic modes at Γ. One soft mode can dominate that part in a cell.", "known_error": "These weren't themselves checked against measurements. In 356 oxide cells both constants were a median 2% above those of a method in VASP, whose static constant erred by about 25% against measured oxides. That one was 1.6 to 1.8 times too high for five of nine films with much La or Zr, and only 0.4 to 0.6 of the four highest measured constants, those of Nb₂O₅, SrTa₂O₆, LaLuO₃ and a bismuth borate.", "electronic_dielectric_constant": 2.16, "static_dielectric_constant": 4.73, "mean_born_charges_e": {"B": 2.2, "Na": 1.06, "O": -1.56, "Si": 3.13}}, "run_times": ["r²SCAN+rVV10 relaxation, perturbation theory with a field and Allen–Feldman sums in our DFT code (103 atoms): 447 s on 16 vCPUs (AMD EPYC)."]}